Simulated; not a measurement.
{"formula": "Ti5Sb", "space_group": "P-62m", "property": "optical response and colour of a metal", "method": {"name": "r²SCAN", "program": "dft", "known_error": "In our tests on 21 metals, its reflectance near 633 nm missed the measured one by 4 percentage points in the median, but by 19 to 28 in copper, TiN and AuAl₂, and in an earlier test by 38 in VN."}, "notes": ["The spectrum is that of independent particles, without local fields or spin–orbit coupling. The free electrons' damping isn't calculated, but taken as 0.1 eV. The transitions between bands are smeared by 0.1 eV, and their lifetimes, which would smooth peaks and dips, are left out.", "A reflectance is a flat surface's at normal incidence, and the colour is that of its mirror reflection in daylight. They and ε are means over polarisations. The film is free-standing and has that mean ε, and the sunlight is AM1.5G. The sphere is far smaller than the wavelength, and a value for a range is a mean over photon energy.", "These are the figures of the magnetic order that is given, and can change much with that order. The plasma energy and colour can be far off if the moments are false.", "The lowest plasmon is taken as the first energy at which ε₁ rises through zero with an ε₂ under 2, or under 5 if that zero is sharp. The strongest peak of energy loss can lie far higher. Over 8 eV ε₁ often grazes zero, so the plasmon can be many eV wide, and another zero could have counted. Its energy hasn't been tested against measurement."], "caution": "The crystal's structure or ground state is in some doubt; see the notes after the results.", "values": {"unscreened_plasma_energy_of_free_electrons_eV": 2.66, "least_unscreened_plasma_energy_over_polarisations_eV": 2.31, "polarisation_of_plasmon_and_onset": "along c", "lowest_plasmon_eV": 17.89, "interband_onset_eV": null, "reflectance_percent": {"450 nm": 56, "550 nm": 57, "633 nm": 58, "650 nm": 58}, "permittivity_at_633_nm": {"ε1": 1.4, "ε2": 27}, "interband_ε2": {"0.5 eV": 49, "0.75 eV": 41, "1 eV": 48, "1.25 eV": 33, "1.5 eV": 27, "2 eV": 26, "3 eV": 16, "5 eV": 6.6}, "colour_CIELAB": {"L*": 80, "a*": 0, "b*": 1, "C*": 1}, "sunlight_absorbed_by_an_opaque_piece_percent": 41, "daylight_through_a_10_nm_film_percent": 18, "width_of_hyperbolic_range_eV": 0.0, "absorption_of_a_small_sphere_in_water_um2_per_um3": {"400 to 700 nm": 13, "700 to 1350 nm": 4.2}, "mean_interband_ε2_from_800_to_2500_nm": 39}, "structure": {"cell": {"a": 5.07, "c": 4.773}, "sites": [["Ti", "2c", "1/3", "2/3", 0], ["Ti", "3g", 0.3192, 0, 0.5], ["Sb", "1a", 0, 0, 0]], "relaxed_in": "r²SCAN", "starting_structure": "a calculated one from the Open Quantum Materials Database"}, "ground_state": {"method": "r²SCAN", "program": "dft", "energy_above_hull_meV_per_atom": 92, "magnetic_order": "ferrimagnetic"}, "notes_on_the_results": {"notes": ["The free electrons' plasma energy is 2.66 eV (2.3 across c and 3.2 along c). The plasmon is given for light polarised along c, where the crystal conducts best. That polarisation's ε₁ first rises through zero at 0.54 eV, but with an ε₂ of 45 that is too damped to count as a plasmon. The lowest zero that is sharp, or has little loss, is the plasmon at 17.89 eV.", "Up to 8 eV, the mean ε₂ of the transitions between bands has a local peak of 8.1 at 6.3 eV. For light polarised along c, the ε₂ of the transitions between bands is already over 1 at 0.3 eV, the lowest energy that is looked at, so no onset is given. A clear window, in which it stays under 1 just above the plasmon, is looked for only where the plasmon lies under 5 eV.", "The absorption of a small sphere of it in water has no strong, clear peak between 0.5 and 5 eV, but rises to 72 μm² per μm³ by 5 eV. The sphere's plasmon needs ε₁ near −3.5 and a small ε₂.", "From 2.02 eV to 2.27 eV, ε₁ is negative for one polarisation and positive for another, and that is the widest of several such stretches. But to count as hyperbolic it has to be larger in size than ε₂ in both, and no such range is 0.05 eV wide. Within that stretch it comes nearest at 2.10 eV, where ε is 1.6 + 25i across c and −2.1 + 25i along c.", "The remaining notes are on the crystal's structure and ground state.", "Another structure of this formula, one from Alexandria in space group Cmmm, lies 65 meV per atom below the crystal.", "DFT often gives a metal weak moments that the real one lacks, so this one's may not be real."]}, "run_times": {"this_property": ["r²SCAN single point with independent-particle optics (6 atoms, 1,100 k-points, 97 bands, k·p interpolation between the k-points, spin-polarised): 2.4 min on 4 vCPUs (Intel Xeon)."]}}